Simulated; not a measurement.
{"subject": "A step of wet etching: the Ge–Ge bond of GeF₃–GeH₃, attacked in water by OH⁻, with 3 further water molecules", "context": "The cluster is a free molecule that stands for one site of germanium, with no lattice to hold it. The etchant is met in TMAH, KOH and ammonia baths. Clusters and etchants are crossed systematically, so this needn't be a workable etch, and one step's rate isn't a film's etch rate.", "cluster_smiles": "[F][Ge:1]([F])([F])[GeH3:2]", "etchant_smiles": "[OH-:3]", "numbered_atoms": "1 is the centre, 2 leaves it, and 3 or an atom like it attacks. Protons on N, O, S and halogens are free to move, so the names are of the starting forms.", "total_charge": -1, "method": {"search": "A learned potential (OrbMol-v2), with a correction for the solvent that we fitted to DFT, searched at random for the complexes, intermediates and saddles, with protons passing directly or by way of the other molecules. It kept only paths on which the named etchant breaks the named bond, though a water may bind the centre too, and which leave the cluster's other bonds whole. So an attack by another of the molecules, on another bond or on a capping group may be faster. Most of that search ran on a quicker network that we taught to copy the potential, which then refined the lowest. All structures are closed shells, so no path by way of radicals, or of the solid's own electrons and holes, was searched.", "structures_and_vibrations": "B3LYP-D4 in PySCF, in a C-PCM continuum of water with SMD's radii (but at least 2 Å for metals), then converged the lowest candidates, followed each saddle downhill to both its ends by relaxations in short steps, and gave the vibrations, by differences of its forces. Its basis is def2-SVP on H to F, and def2-TZVP on heavier atoms without the main groups' f functions, with diffuse functions on N, chalcogens and halogens. Every structure, vibration and energy here is from DFT or beyond. ", "energies": "Final energies are single points by PySCF, in the def2-TZVPD basis with density fitting, in SMD's continuum of water at 25 °C, with SMD18's radii for Br and I and at least 2 Å for each metal. Elements past Kr have def2's scalar-relativistic core potentials, and there is no other relativity, no spin–orbit coupling and no counterpoise correction. The second continuum is C-PCM, with 1.2 times the van der Waals radii (1.32 Å for H, and at least 2.4 Å for metals) and no surface tensions. The values in a vacuum are on the same structures. There most ions with two or more negative charges don't bind their last electrons, which only the basis holds in. CCSD(T) is a composite estimate of its basis limit in a vacuum, with ωB97M-V's solvation energy added: Hartree–Fock in quadruple zeta, MP2's correlation extrapolated from triple and quadruple zeta (both by PySCF), and Psi4's DLPNO-CCSD(T) less its local MP2 in triple zeta, with its normal cut-offs, but for a tight one on pairs and looser ones on triples. The bases are jun-cc-pV(n+d)Z for H, B to F and Al to Cl, cc-pwCVnZ for the d block, and aug-cc-pwCVnZ less its highest diffuse shell for the heavier p block, with core potentials from Cu on. The d block's outer cores and the heavier p block's d shells are correlated, and other cores are frozen. On 14 small reactions of ours, the local approximation was 0.014 eV (0.6% of their mean size) from canonical CCSD(T) on average, and at most 0.04 eV (3%), and bound every complex a little too weakly.", "charges_and_bond_orders": "Charges, Wiberg's bond orders (both in intrinsic atomic orbitals) and frontier levels are ωB97M-V's in SMD. Atoms are numbered by their lines in that point's own structure, and angles are in degrees.", "free_energies": "A free energy adds to each method's energy the zero-point and thermal terms of a rigid rotor and harmonic oscillator, with Grimme's free-rotor entropy for soft modes, at 1 mol/L. Each state is the lowest arrangement that was found for it, with no symmetry number or entropy of conformers, so values are for one bond. Changes of conformer and of hydrogen bonds, the moves of protons away from an intermediate's centre or within the reactants' and products' complexes, and a metal's uptake of water are all taken to be fast.", "barriers_and_rates": "The barrier is the largest rise in free energy along the path, from the separate reactants, their complex, or any intermediate that is reached before that rise's top. B3LYP-D4, with estimated thermal terms, judges which minima off the path are so reached. But where such a minimum seemed deep enough to raise the barrier, and its way in lay within about 30 kJ/mol of that top, ωB97M-V at 25 °C settles it for all methods. Every method's barrier is along the path that is lowest by ωB97M-V, which needn't be its own lowest. Rates are Eyring's, with no tunnelling or recrossing. The continuum is that of pure water at 25 °C at every temperature, which is a rough stand-in for a hot or concentrated bath, and its own entropy is counted in the energy. Bringing molecules together costs a gas's entropy here, so a barrier from the separate reactants probably grows too fast with temperature, by roughly 15 kJ/mol in 100 K, and these rates give no reliable activation energy."}, "known_errors": "These calculations missed their check against measurements, in every method. On 31 measured rates of molecules in water, ωB97M-V's barriers are 13 kJ/mol (17%) off on average, which is over a hundredfold in rate. It orders 49 of 53 clearly different pairs of molecules' rates rightly, but its differences are about as far off as the measured ones are large. Against 19 etch rates of Si, Ge and their compounds, each taken as one site's barrier, it's 27 kJ/mol (30%) off, and orders only 16 of 21 clear pairs rightly, so it doesn't predict selectivities. Its 22 activation energies are 30 kJ/mol (51%) too low on average. No molecule tested an oxidation, fluoride's attack on Si, or any bond of Si or Ge but Si–O, and nothing tested HfO₂, ZrO₂, a low-k film or any III–V compound but AlN. For bonds of Ge, ωB97M-V rightly makes SiGe slower than Si in TMAH, but with a barrier 40 kJ/mol (46%) too high. That of Ge in H₂O₂ is 57 (83%) too high, which wrongly makes it slower than Si there, though it really etches far faster. Water's own path also runs in such a bath, so a barrier above water's doesn't mean that this etchant slows the step. In our own tests, three new searches in place of the one, with an earlier and less thorough way of following them up, moved 102 barriers by 4 kJ/mol (6%) on average, 13 of them by over 10, and by at most 26. Converging and vibrating the structures again in a triple-zeta basis on every atom moved 21 smaller cases' barriers by 1.2 kJ/mol (1.4%) on average, and by at most 4. The forces leave out the grid's response. Adding it, on a finer grid, moved 34 structures' free energies by 0.3 kJ/mol on average (0.4% of a typical barrier), and by at most 3.", "separate_reactants": {"about": "The zero of every level is the cluster alone at 1 mol/L, and the etchant together with its waters at 1 mol/L, each in the continuum.", "cluster": {"centre": "Ge2", "centre's_charge": 1.5, "centre's_neighbours": [{"atoms": "Ge2–Ge5", "group": "GeH₃, which leaves", "length_ang": 2.462, "bond_order": 0.89, "charge": 0.37}, {"atoms": "Ge2–F1", "group": "F", "length_ang": 1.772, "bond_order": 0.64, "charge": -0.58, "hydrogen_bonds_accepted": 0, "angle_from_the_leaving_atom": 118}, {"atoms": "Ge2–F3", "group": "F", "length_ang": 1.772, "bond_order": 0.64, "charge": -0.58, "hydrogen_bonds_accepted": 0, "angle_from_the_leaving_atom": 118}, {"atoms": "Ge2–F4", "group": "F", "length_ang": 1.772, "bond_order": 0.64, "charge": -0.58, "hydrogen_bonds_accepted": 0, "angle_from_the_leaving_atom": 118}], "highest_filled_eV": -11.24, "lowest_empty_eV": 0.566}, "etchant_with_its_waters": {"molecules": "OH⁻ + 3 H₂O", "highest_filled_eV": -9.85}}, "mechanism": "associative: the centre takes a new group, and the bond breaks afterwards", "lowest_path_found": [{"point": "the reactants' complex", "molecules": "Ge₂H₃F₃ + OH⁻ + 3 H₂O", "free_energy_at_25_C_kJ_per_mol": {"ωB97M-V": 33.7, "PBE0-D3(BJ)": 36.4, "r²SCAN-D4": 31.5, "LC-ωPBE-D3(BJ)": 38.6, "ωB97M-V in C-PCM": 41.6}, "energy_without_thermal_terms_by_ωB97M-V_kJ_per_mol": -26.1, "centre": "Ge2", "centre's_charge": 1.48, "centre's_neighbours": [{"atoms": "Ge2–Ge5", "group": "GeH₃, which leaves", "length_ang": 2.465, "bond_order": 0.89, "charge": 0.37}, {"atoms": "Ge2–F1", "group": "F", "length_ang": 1.771, "bond_order": 0.65, "charge": -0.57, "hydrogen_bonds_accepted": 0, "angle_from_the_leaving_atom": 117}, {"atoms": "Ge2–F3", "group": "F", "length_ang": 1.776, "bond_order": 0.63, "charge": -0.56, "hydrogen_bonds_accepted": 1, "angle_from_the_leaving_atom": 118}, {"atoms": "Ge2–F4", "group": "F", "length_ang": 1.78, "bond_order": 0.62, "charge": -0.56, "hydrogen_bonds_accepted": 1, "angle_from_the_leaving_atom": 120}]}, {"point": "held point 1", "what": "No lower saddle was found for this part, in which Ge2–O6 forms and H16 moves from O6 to O8. In its place this is the structure relaxed with Ge2–O6 held apart, from which DFT falls to the bonded side when it's let go.", "force_left_on_that_bond_eV_per_ang": 0.06, "free_energy_at_25_C_kJ_per_mol": {"ωB97M-V": 35.6, "PBE0-D3(BJ)": 37.2, "r²SCAN-D4": 33.6, "LC-ωPBE-D3(BJ)": 38.6, "ωB97M-V in C-PCM": 39.3}, "energy_without_thermal_terms_by_ωB97M-V_kJ_per_mol": -24.6, "centre": "Ge2", "centre's_charge": 1.48, "centre's_neighbours": [{"atoms": "Ge2–Ge5", "group": "GeH₃, which leaves", "length_ang": 2.464, "bond_order": 0.89, "charge": 0.36}, {"atoms": "Ge2–F1", "group": "F", "length_ang": 1.77, "bond_order": 0.64, "charge": -0.57, "hydrogen_bonds_accepted": 0, "angle_from_the_leaving_atom": 120}, {"atoms": "Ge2–F3", "group": "F", "length_ang": 1.775, "bond_order": 0.64, "charge": -0.58, "hydrogen_bonds_accepted": 0, "angle_from_the_leaving_atom": 116}, {"atoms": "Ge2–F4", "group": "F", "length_ang": 1.779, "bond_order": 0.62, "charge": -0.56, "hydrogen_bonds_accepted": 1, "angle_from_the_leaving_atom": 119}, {"atoms": "Ge2–O6", "group": "OH₂", "length_ang": 3.458, "bond_order": 0, "charge": -0.88, "hydrogen_bonds_accepted": 0, "angle_from_the_leaving_atom": 76}]}, {"point": "intermediate 1", "what": "an adduct", "molecules": "Ge₂H₄OF₃⁻ + 3 H₂O", "free_energy_at_25_C_kJ_per_mol": {"ωB97M-V": -62.5, "PBE0-D3(BJ)": -55.1, "r²SCAN-D4": -65.1, "LC-ωPBE-D3(BJ)": -57.4, "ωB97M-V in C-PCM": -79.6}, "energy_without_thermal_terms_by_ωB97M-V_kJ_per_mol": -137.1, "centre": "Ge2", "centre's_charge": 1.44, "centre's_neighbours": [{"atoms": "Ge2–Ge5", "group": "GeH₃, which leaves", "length_ang": 2.436, "bond_order": 0.91, "charge": 0.27}, {"atoms": "Ge2–F1", "group": "F", "length_ang": 1.877, "bond_order": 0.47, "charge": -0.66, "hydrogen_bonds_accepted": 0, "angle_from_the_leaving_atom": 94}, {"atoms": "Ge2–F3", "group": "F", "length_ang": 1.817, "bond_order": 0.56, "charge": -0.58, "hydrogen_bonds_accepted": 1, "angle_from_the_leaving_atom": 120}, {"atoms": "Ge2–F4", "group": "F", "length_ang": 1.928, "bond_order": 0.43, "charge": -0.64, "hydrogen_bonds_accepted": 1, "angle_from_the_leaving_atom": 95}, {"atoms": "Ge2–O6", "group": "OH", "length_ang": 1.817, "bond_order": 0.72, "charge": -0.84, "hydrogen_bonds_accepted": 1, "angle_from_the_leaving_atom": 128}]}, {"point": "saddle 1", "what": "Between the two ends of its descents, Ge2–O9 forms, Ge2–Ge5 breaks and H18 moves from O9 to Ge5.", "unstable_mode_per_cm": "96i", "that_mode_mostly_changes": ["Ge5–H18", "Ge2–Ge5"], "free_energy_at_25_C_kJ_per_mol": {"ωB97M-V": 75.2, "PBE0-D3(BJ)": 78.9, "r²SCAN-D4": 60.1, "LC-ωPBE-D3(BJ)": 90.1, "ωB97M-V in C-PCM": 48.6}, "energy_without_thermal_terms_by_ωB97M-V_kJ_per_mol": 6.3, "centre": "Ge2", "centre's_charge": 1.84, "centre's_neighbours": [{"atoms": "Ge2–Ge5", "group": "GeH₃, which leaves", "length_ang": 3.546, "bond_order": 0.1, "charge": -0.34}, {"atoms": "Ge2–F1", "group": "F", "length_ang": 1.788, "bond_order": 0.6, "charge": -0.58, "hydrogen_bonds_accepted": 0, "angle_from_the_leaving_atom": 78}, {"atoms": "Ge2–F3", "group": "F", "length_ang": 1.809, "bond_order": 0.55, "charge": -0.61, "hydrogen_bonds_accepted": 0, "angle_from_the_leaving_atom": 84}, {"atoms": "Ge2–F4", "group": "F", "length_ang": 1.807, "bond_order": 0.55, "charge": -0.61, "hydrogen_bonds_accepted": 0, "angle_from_the_leaving_atom": 83}, {"atoms": "Ge2–O8", "group": "OH", "length_ang": 1.786, "bond_order": 0.74, "charge": -0.84, "hydrogen_bonds_accepted": 1, "angle_from_the_leaving_atom": 171}, {"atoms": "Ge2–O9", "group": "OH₂", "length_ang": 1.914, "bond_order": 0.51, "charge": -0.69, "hydrogen_bonds_accepted": 0, "angle_from_the_leaving_atom": 64}], "other_changing_bonds": [{"atoms": "Ge5–H18", "length_ang": 2.237, "bond_order": 0.19}, {"atoms": "O9–H18", "length_ang": 1.029, "bond_order": 0.65}]}, {"point": "the products' complex", "molecules": "GeH₂O₂F₃⁻ + GeH₄ + 2 H₂O", "free_energy_at_25_C_kJ_per_mol": {"ωB97M-V": -73.5, "PBE0-D3(BJ)": -56.2, "r²SCAN-D4": -74.6, "LC-ωPBE-D3(BJ)": -71.9, "ωB97M-V in C-PCM": -93.5}, "energy_without_thermal_terms_by_ωB97M-V_kJ_per_mol": -137.4, "centre": "Ge2", "centre's_charge": 1.85, "centre's_neighbours": [{"atoms": "Ge2–Ge5", "group": "GeH₄, which leaves", "length_ang": 4.461, "bond_order": 0, "charge": 0.39}, {"atoms": "Ge2–F1", "group": "F", "length_ang": 1.784, "bond_order": 0.59, "charge": -0.59, "hydrogen_bonds_accepted": 0}, {"atoms": "Ge2–F3", "group": "F", "length_ang": 1.824, "bond_order": 0.52, "charge": -0.64, "hydrogen_bonds_accepted": 0}, {"atoms": "Ge2–F4", "group": "F", "length_ang": 1.846, "bond_order": 0.5, "charge": -0.64, "hydrogen_bonds_accepted": 0}, {"atoms": "Ge2–O8", "group": "OH", "length_ang": 1.798, "bond_order": 0.71, "charge": -0.84, "hydrogen_bonds_accepted": 1}, {"atoms": "Ge2–O9", "group": "OH", "length_ang": 1.797, "bond_order": 0.72, "charge": -0.85, "hydrogen_bonds_accepted": 1}]}], "barrier": {"at_25_C_kJ_per_mol": {"ωB97M-V": 137.7, "PBE0-D3(BJ)": 134.0, "r²SCAN-D4": 125.2, "LC-ωPBE-D3(BJ)": 147.5, "ωB97M-V in C-PCM": 128.2}, "range_over_the_methods_kJ_per_mol": 22.3, "that_range_as_percent_of_ωB97M-V's_barrier": 16, "by_ωB97M-V_it_runs": "from intermediate 1 to saddle 1", "its_parts_by_ωB97M-V_kJ_per_mol": {"energy_in_a_vacuum": 170.2, "the_continuum": -26.8, "zero_point_energy": -9.0, "thermal_enthalpy": -3.6, "minus_T_times_entropy": 6.9}, "the_same_rise_by_the_structures'_B3LYP-D4_kJ_per_mol": 160.2}, "rates": [{"celsius": 25, "barrier_by_ωB97M-V_kJ_per_mol": 137.7, "log10_of_the_rate_per_second_with_1_mol_per_L_of_etchant": {"ωB97M-V": -11.3, "PBE0-D3(BJ)": -10.7, "r²SCAN-D4": -9.1, "LC-ωPBE-D3(BJ)": -13.1, "ωB97M-V in C-PCM": -9.7}, "log10_of_the_dilute_rate_constant_from_the_separate_reactants_by_ωB97M-V_L_per_mol_s": -0.4}, {"celsius": 80, "barrier_by_ωB97M-V_kJ_per_mol": 138.8, "log10_of_the_rate_per_second_with_1_mol_per_L_of_etchant": {"ωB97M-V": -7.7, "PBE0-D3(BJ)": -7.1, "r²SCAN-D4": -5.8, "LC-ωPBE-D3(BJ)": -9.1, "ωB97M-V in C-PCM": -6.3}}], "net_reaction": {"about": "That bond's reaction with the neutral reagent, between separate molecules in the continuum with no explicit water, each at 1 mol/L but for water, which is pure. Against eight measured equilibria, ωB97M-V's net reactions are 28 kJ/mol (109%) too favourable for the four in which HF replaces a borate's OH, and 6 (47%) off on average for the rest.", "smiles": "O + [F][Ge]([F])([F])[GeH3] >> [GeH4] + [OH][Ge]([F])([F])[F]", "free_energy_at_25_C_kJ_per_mol": {"ωB97M-V": 29.9, "PBE0-D3(BJ)": 35.8, "r²SCAN-D4": 23.6, "LC-ωPBE-D3(BJ)": 27.6, "CCSD(T)": 28.1, "ωB97M-V in C-PCM": 16.8}, "energy_without_thermal_terms_by_ωB97M-V_kJ_per_mol": 48.5}, "other_saddles_or_held_points": {"about": "These are the structures' own B3LYP-D4 energies, with no thermal terms, above the reactants' complex. None is on the paths above.", "list": [{"between": ["intermediate 1", "an adduct"], "is_a_saddle": true, "energy_kJ_per_mol": -19.6, "changing_bonds_ang": ["O–H 1.04", "O–H 1.28", "O–H 1.16", "O–H 1.50"]}, {"between": ["intermediate 1", "a side reaction's product"], "is_a_saddle": true, "energy_kJ_per_mol": 0.6, "changing_bonds_ang": ["Ge–F 2.04", "Ge–O 1.91", "F–H 1.34", "O–H 2.14", "O–H 1.49", "O–H 1.04", "O–H 1.07"]}, {"between": ["the reactants' complex", "an adduct"], "is_a_saddle": false, "energy_kJ_per_mol": 5.7, "changing_bonds_ang": ["Ge–O 3.46"]}, {"between": ["the products' complex", "an intermediate with the bond broken and a new group on the centre"], "is_a_saddle": true, "energy_kJ_per_mol": 54.1, "changing_bonds_ang": ["Ge–H 2.23", "O–H 1.03", "O–H 1.25", "O–H 1.18"]}, {"between": ["intermediate 1", "an intermediate with the bond broken and a new group on the centre"], "is_a_saddle": true, "energy_kJ_per_mol": 63.0, "changing_bonds_ang": ["Ge–Ge 3.48", "O–H 1.48", "O–H 1.04"]}, {"between": ["an intermediate with the bond broken and a new group on the centre", "an adduct"], "is_a_saddle": true, "energy_kJ_per_mol": 63.5, "changing_bonds_ang": ["Ge–Ge 3.42", "O–H 1.48", "O–H 1.04"]}, {"between": ["the products' complex", "an adduct"], "is_a_saddle": true, "energy_kJ_per_mol": 81.2, "changing_bonds_ang": ["Ge–Ge 3.47"]}]}, "starts_in_the_search": 7261, "series": ["Ge–GeH₃, with F or GeH₃ on the centre, in which what changes is the number of GeH₃ groups on the centre", "Ge–GeH₃, with H or F on the centre, in which what changes is the number of F groups on the centre", "Ge–GeH₃, with OH or F on the centre, in which what changes is the number of F groups on the centre", "MF₃–M′H₃, in which what changes is the elements M and M′", "GeF₃–GeH₃ with each etchant"], "structures_ang": {"the separate cluster": ["F 1.887 1.562 -0.056", "Ge 0.202 1.030 0.080", "F -0.548 2.131 -1.088", "F -0.244 1.844 1.590", "Ge -0.272 -1.377 -0.111", "H 0.191 -1.728 -1.524", "H 0.566 -1.997 1.006", "H -1.783 -1.465 0.104"], "the reactants' complex": ["F -0.421 -0.204 3.691", "Ge -0.104 0.005 1.961", "F -1.312 1.255 1.595", "F -0.974 -1.420 1.346", "Ge 2.232 0.399 1.280", "O -0.249 0.058 -2.088", "O -0.414 2.446 -1.024", "O -2.571 -0.703 -1.115", "O 0.820 -2.101 -1.052", "H 2.146 0.764 -0.197", "H 2.650 1.547 2.200", "H 2.913 -0.933 1.587", "H -0.257 0.054 -3.056", "H -0.337 1.534 -1.461", "H -0.804 2.260 -0.156", "H -1.692 -0.407 -1.525", "H -2.315 -1.031 -0.240", "H 0.425 -1.268 -1.476", "H 0.265 -2.253 -0.272"], "held point 1": ["F 1.729 -0.775 3.019", "Ge 0.186 -1.140 2.232", "F -0.541 -2.163 3.487", "F -0.685 0.372 2.576", "Ge 0.176 -2.043 -0.061", "O 1.505 1.438 0.342", "O 0.443 -0.110 -3.321", "O -0.359 1.559 -1.480", "O -2.303 1.305 0.269", "H 0.109 -3.554 0.170", "H 1.490 -1.557 -0.664", "H -1.084 -1.443 -0.675", "H 1.122 1.841 1.133", "H 1.080 -0.684 -2.871", "H 0.133 0.542 -2.603", "H 0.775 1.509 -0.365", "H -0.368 2.452 -1.853", "H -1.564 1.413 -0.416", "H -1.843 1.037 1.080"], "intermediate 1": ["F -0.787 2.183 -0.097", "Ge 0.454 0.889 0.460", "F -0.900 0.083 1.364", "F 1.521 -0.643 0.944", "Ge 1.894 2.503 1.581", "O 0.536 0.324 -1.266", "O 0.471 -3.045 0.094", "O -2.164 -1.974 -0.068", "O -1.771 -0.577 -2.444", "H 3.035 1.777 2.308", "H 1.027 3.292 2.574", "H 2.449 3.443 0.499", "H 1.135 -0.437 -1.330", "H 0.903 -2.226 0.415", "H -0.469 -2.778 -0.005", "H -2.132 -1.533 -0.949", "H -1.866 -1.271 0.541", "H -2.385 0.164 -2.558", "H -0.952 -0.175 -2.063"], "saddle 1": ["F 0.833 -0.264 -2.694", "Ge 0.720 0.280 -0.994", "F 2.484 -0.080 -0.815", "F -1.080 0.243 -1.149", "Ge 0.350 -3.230 -0.660", "O -1.029 3.092 0.929", "O -1.457 0.649 2.002", "O 0.800 2.062 -0.892", "O 0.526 -0.380 0.792", "H 1.581 -3.841 -1.456", "H -0.758 -3.528 -1.757", "H 0.062 -4.502 0.248", "H -0.380 2.806 0.245", "H -1.307 0.687 2.959", "H -1.783 3.443 0.431", "H -0.311 -0.017 1.299", "H 1.711 2.376 -0.770", "H 0.419 -1.386 0.604", "H -1.382 1.589 1.679"], "the products' complex": ["F -3.631 0.501 -1.119", "Ge -1.950 0.110 -0.667", "F -2.548 -1.438 0.089", "F -1.422 1.695 -1.451", "Ge 2.241 1.525 -0.086", "O 0.397 -1.117 2.136", "O 0.926 -2.394 -0.323", "O -1.367 0.653 0.945", "O -0.958 -0.851 -1.817", "H 3.334 2.465 -0.627", "H 1.589 0.773 -1.256", "H 2.874 0.520 0.891", "H -0.114 -1.683 2.734", "H -0.259 -0.479 1.770", "H 0.784 -1.995 0.563", "H 1.179 2.361 0.650", "H -0.918 1.511 0.866", "H -0.461 -0.254 -2.400", "H 0.301 -1.904 -0.896"]}, "run_times": ["search by a learned potential (OrbMol-v2) plus a model of solvation, 2 runs (11 to 19 atoms): 298 to 968 s each on 16 vCPUs (AMD EPYC).", "convergence of saddles, with the descents to their ends, by B3LYP-D4 in C-PCM water, in PySCF, 13 runs (19 atoms): 65 to 1,037 s each on 8 vCPUs (AMD EPYC, Intel Xeon).", "relaxation of the lowest candidates by B3LYP-D4 in C-PCM water, in PySCF, 3 runs (19 atoms): 265 to 379 s each on 8 vCPUs (AMD EPYC, Intel Xeon).", "vibrations by B3LYP-D4 in C-PCM water, in PySCF, 5 runs (19 atoms): 318 to 877 s each on 16 vCPUs (AMD EPYC, Intel Xeon).", "def2-TZVPD single points in PySCF, in four functionals in SMD water, and in ωB97M-V also in C-PCM and a vacuum, 12 runs (3 to 19 atoms): 18 to 587 s each on 4 vCPUs (AMD EPYC, Intel Xeon).", "search by a learned potential (OrbMol-v2) plus a model of solvation, 4 runs (3 to 8 atoms): 10 to 92 s each on 4 vCPUs (AMD EPYC).", "relaxation of the lowest candidates by B3LYP-D4 in C-PCM water, in PySCF, 5 runs (3 to 11 atoms): 17 to 108 s each on 4 vCPUs (AMD EPYC).", "vibrations by B3LYP-D4 in C-PCM water, in PySCF, 5 runs (3 to 11 atoms): 7 to 146 s each on 4 vCPUs (AMD EPYC)."]}